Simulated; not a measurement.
{"formula": "Cs2Rb3F5", "space_group": "C2/m", "property": "electric field gradients and quadrupole couplings", "method": {"name": "r²SCAN", "program": "dft", "known_error": "In our tests on 74 crystals, 83 quadrupole couplings of various elements lay typically 10% from the measured ones, and within 25% four times in five, though small ones can be far off."}, "notes": ["The gradients are for atoms at rest. Vzz is the tensor's principal value of largest size. A coupling is the size of eQVzz/h, for the isotope's tabulated quadrupole moment Q (Stone, IAEA, INDC(NDS)-0833, 2021). A site's number counts its element's sites in the structure's order.", "The remaining notes are on the crystal's structure and ground state.", "The gap of a halide in r²SCAN is typically 25 to 35% too narrow, by our tests."], "structure": {"cell": {"a": 14.486, "b": 4.036, "c": 10.413, "beta": 126.01}, "sites": [["Cs", "4i", 0.1748, 0, 0.7718], ["Rb", "2a", 0, 0, 0], ["Rb", "4i", 0.387, 0, 0.6249], ["F", "2d", 0, 0.5, 0.5], ["F", "4i", 0.2027, 0, 0.3071], ["F", "4i", 0.4056, 0, 0.0854]], "relaxed_in": "r²SCAN", "starting_structure": "a calculated one from the Alexandria database"}, "values": {"sites": {"Cs": {"Vzz_1e21_V_per_m2": 1.37, "asymmetry": 0.36, "isotope": "133Cs", "quadrupole_coupling_size_MHz": 0.113, "highest_NQR_line_MHz": 0.024}, "Rb1": {"Vzz_1e21_V_per_m2": -2.26, "asymmetry": 0.33, "Vzz_axis": "at 40° to its shortest bond (to F)", "isotope": "87Rb", "quadrupole_coupling_size_MHz": 7.29, "highest_NQR_line_MHz": 3.71}, "Rb2": {"Vzz_1e21_V_per_m2": 7.21, "asymmetry": 0.47, "Vzz_axis": "along b", "isotope": "87Rb", "quadrupole_coupling_size_MHz": 23.3, "highest_NQR_line_MHz": 12.1}, "F1": {"Vzz_1e21_V_per_m2": -1.53, "asymmetry": 0.43}, "F2": {"Vzz_1e21_V_per_m2": 0.3, "asymmetry": 0.58}, "F3": {"Vzz_1e21_V_per_m2": -0.44, "asymmetry": 0.24}}}, "ground_state": {"method": "r²SCAN", "program": "dft", "energy_above_hull_meV_per_atom": 34, "magnetic_order": "none"}, "run_times": {"this_property": ["r²SCAN single point with electric field gradients (10 atoms, 180 k-points): 28 s on 4 vCPUs (Intel Xeon)."]}}